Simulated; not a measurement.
{"formula": "V4Si2C", "space_group": "Pbam", "property": "surface energy and work function", "of": {"face": "(1 3 0)", "termination": "V, with V at 0.11 Å and V at 0.54 Å beneath it as cut"}, "method": {"name": "r²SCAN on a slab", "program": "dft", "known_error": "In our r²SCAN tests, work functions were 0.2 eV too low on average and up to 0.7 (37 faces of 16 crystals), and five elements' mean surface energies within 21% of measurement; compounds' are untested."}, "notes": ["The surface stress is rough: in our test on one face of a metal, it went from 0.8 to 1.9 N/m with the mesh and the thickness.", "The cut breaks 25.4 V–V (2.72 to 2.92 Å), 19.1 V–Si (2.48 to 2.67 Å), 3.2 Si–Si (2.54 Å) and 3.2 V–C (2.01 Å) bonds per nm², for the two new faces together.", "The slab is bare and stoichiometric. A learned potential (PET-OMat) chose its cut and starting positions, from which r²SCAN relaxed it. A reconstruction may have been missed, and no other thickness was tried."], "values": {"surface_energy_J_per_m2": 2.66, "work_function_eV": 4.24, "tensile_surface_stress_averaged_over_directions_N_per_m": 1.5, "outer_atoms_move_out_from_slab_middle_A": {"V": -0.05}}, "structure": {"cell": {"a": 6.483, "b": 8.965, "c": 2.941}, "sites": [["V", "4g", 0.1806, 0.0798, 0], ["V", "4h", 0.1404, 0.7999, 0.5], ["Si", "4g", 0.0643, 0.3659, 0], ["C", "2b", 0, 0, 0.5]], "relaxed_in": "r²SCAN", "starting_structure": "a calculated one from the Alexandria database", "slab": {"atoms": 56, "thickness_A": 10.9, "surface_cell": {"a": 2.94, "b": 21.42, "gamma": 90.0}}}, "ground_state": {"method": "r²SCAN", "program": "dft", "energy_above_hull_meV_per_atom": 97, "magnetic_order": "none"}, "run_times": {"this_property": ["The learned potential PET-OMat, first guess at the structure, which DFT may not use (14 atoms): 8 s on 4 vCPUs (Intel Xeon).", "The learned potential PET-OMat, screening and relaxations of candidate slabs, 3 runs (at most 112 atoms): from 57 s (1 face) to 7.6 min (13 faces) on 16 vCPUs (AMD EPYC), summing to 9.5 min.", "r²SCAN relaxation in a fixed cell, 2 runs (cell with vacuum, 6 steps): 29 s (28 atoms, 65 k-points) and 72 s (56 atoms, 26 k-points) on 16 vCPUs (AMD EPYC).", "r²SCAN relaxation in a fixed cell (28 atoms, 78 k-points, cell with vacuum, 6 steps): 4.7 min on 4 vCPUs (Intel Xeon 6975P-C).", "r²SCAN single point, 4 runs: from 52 s (14 atoms, 1,368 k-points) to 4.4 min (56 atoms, 57 k-points, cell with vacuum) on 4 vCPUs (Intel Xeon), summing to 11 min.", "r²SCAN single point, 2 runs: 14 s (14 atoms, 1,330 k-points) and 52 s (28 atoms, 133 k-points, cell with vacuum) on 16 vCPUs.", "Together these used 4.4 vCPU-hours.", "These runs were for 3 cuts of its faces together."]}}